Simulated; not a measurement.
{"formula": "TiTe2", "space_group": "P-3m1", "property": "relaxed structure and ground state", "method": {"name": "PBE", "program": "VASP 6.6.1", "in_general": "The crystal is relaxed with density functional theory in VASP, a plane-wave PAW code, using PBE, a GGA functional, with spin. DFT starts from a learned potential's guess (PET-MAD or PET-OMat) where that lies near the starting structure, and from the starting structure too where the guess goes far. A few collinear magnetic orders are tried wherever a moment survives, and the relaxation keeps the starting symmetry unless such an order lowers it. All this is at 0 K, for perfectly ordered crystals, without zero-point energy, spin–orbit coupling, a Hubbard U or long-range dispersion forces. VASP gives the energies, forces and stresses, and our own optimiser moves the atoms and the cell, with the stress corrected for the finite cutoff."}, "values": {"volume_Å3_per_atom": 28.46, "density_g_per_cm3": 5.89, "formation_energy_eV_per_atom": -0.697, "band_gap_eV": 0.0, "magnetic_order": "none"}, "structure": {"cell": {"a": 3.759, "c": 6.976}, "sites": [["Ti", "1a", 0, 0, 0], ["Te", "2d", "1/3", "2/3", 0.249]], "relaxed_in": "PBE", "starting_structure": "a measured one from the Crystallography Open Database", "before_relaxation": {"space_group": "P-3m1", "cell": {"a": 3.777, "c": 6.498}, "sites": [["Ti", "1a", 0, 0, 0], ["Te", "2d", "1/3", "2/3", 0.2628]]}}, "measured": ["Measured at an unlisted temperature: a = 3.777 Å and c = 6.498 Å (Arnaud and Chevreton, Journal of Solid State Chemistry, 1981; COD 1008063). The relaxed volume is 6.3% larger. In the measured cell, the relaxed fractional coordinates put every atom within 0.09 Å of its measured place."], "notes_on_the_results": {"notes": ["Relaxed TiTe₂: space group P-3m1, 3 atoms in the primitive cell, 28.46 Å³ per atom, 5.89 g/cm³", "Neighbours: Ti has 6 Te at 2.78 Å [TiTe₆ octahedron, angles 85 to 95°]. Te has 3 Ti at 2.78 Å. The shortest Ti–Ti distance is 3.76 Å.", "The strongest bonds, judged by their lengths, form layers, and the shortest contact between those is Te–Te at 4.12 Å.", "Formation energy: −0.697 eV per atom, from hcp Ti (space group P6_3/mmc) and trigonal Te (space group P3_121).", "Magnetism: no moments. No lower state came from starting with parallel spins.", "Band gap (PBE): none, so it is a metal. The density of states at the Fermi level, averaged over about 0.1 eV, is 0.51 per eV per atom."]}, "run_times": {"this_calculation": ["VASP, PBE single point, 3 runs (3 atoms, light settings): from 12 s (375 k-points) to 21 s (375 k-points, spin-polarised) on 16 vCPUs, summing to 48 s.", "The learned potential PET-OMat, finite-difference Hessian to precondition DFT's relaxation, 2 runs (3 atoms): 12 to 13 s each on 4 vCPUs (AMD EPYC).", "VASP, PBE relaxation, 2 runs (3 atoms): 57 s (288 k-points, 4 steps) and 3.0 min (1,536 k-points, 8 steps) on 16 vCPUs.", "VASP, PBE single point with band energies (3 atoms, 576 k-points, bands at 161 k-points): 31 s on 16 vCPUs (AMD EPYC).", "Together these used 86 vCPU-minutes."]}}